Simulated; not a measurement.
{"formula": "Pd4PtZn3", "space_group": "Pmmm", "property": "orbital make-up of the electronic states", "method": {"name": "r²SCAN, with Löwdin's projections of the states", "program": "our DFT code", "known_error": "In our tests on 61 crystals, our DFT code and VASP agreed within 0.05 eV on a centre and 1 point on a share nine times in ten, but another choice of orbitals often changes a share by 10 to 60% of itself, and typically moves a centre by 0.1 eV, or by 0.3 for an early metal's d and 0.7 for a metal's p."}, "notes": ["Our DFT code projects the states on free atoms' orbitals, made orthogonal by Löwdin's method, and our own script averages over energy, so counts and shares are approximate.", "A shell's centre is the mean energy of the middle 80% of its filled states, over all its element's atoms, and its marks are the means around their 10% and 90% points. Its count includes its share of the bonds, so a formally empty shell has one too.", "In our tests against measurement (in arXiv:1505.05245 and arXiv:2007.11150), r²SCAN put the d states of Zn and Cd 1.6 to 3.2 eV too high.", "Energies are from the Fermi level, and states are counted down to −12 eV, or −17 for Zn 3d. A shell may have gaps between its marks, so its centre is a mean and needn't be a level. Weight in a distant band can pull a mark far out, and the centre too.", "Densities of states are of both spins, and are converged to about 5%, except beside narrow peaks and in dips. Those at the Fermi level are averaged over about 0.1 eV, so beside a steep edge they take in its tail.", "These states are calculated without spin–orbit coupling, which would split Pt 5d."], "caution": "Some of these results are doubtful; see the notes after them.", "structure": {"cell": {"a": 3.444, "b": 4.085, "c": 8.169}, "sites": [["Pd", "1a", 0, 0, 0], ["Pd", "1c", 0, 0, 0.5], ["Pd", "2r", 0, 0.5, 0.2631], ["Pt", "1f", 0.5, 0.5, 0], ["Zn", "1h", 0.5, 0.5, 0.5], ["Zn", "2s", 0.5, 0, 0.241]], "relaxed_in": "r²SCAN", "starting_structure": "a calculated one from the Alexandria database"}, "values": {"filled_shells": {"Pd 4d": {"electrons_per_atom": 9.5, "centre_eV": -2.89, "lower_mark_eV": -5.1, "upper_mark_eV": -1.1}, "Pt 5d": {"electrons_per_atom": 9.2, "centre_eV": -2.63, "lower_mark_eV": -5.0, "upper_mark_eV": -0.6}, "Zn 3d": {"electrons_per_atom": 10.0, "centre_eV": -7.18, "lower_mark_eV": -7.5, "upper_mark_eV": -6.4}}, "states_at_the_fermi_level_per_eV_per_atom": 0.3, "mean_states_per_eV_per_atom_in_ranges_from_the_fermi_level": {"−1.5 to 0 eV": 0.9, "−0.3 to 0 eV": 0.38, "0 to 0.3 eV": 0.32, "0 to 1.5 eV": 0.27}, "shares_at_the_fermi_level_percent": {"Pd 4d": 36, "Pt 5d": 20, "Zn 3d": 1, "the rest": 43}, "states_at_the_fermi_level_per_eV_per_atom_of_its_element": {"Pd 4d": 0.22, "Pt 5d": 0.5, "Zn 3d": 0.008}}, "ground_state": {"method": "r²SCAN", "program": "our DFT code", "energy_above_hull_meV_per_atom": 53, "magnetic_order": "none"}, "notes_on_the_results": {"notes": ["Within 1.5 eV of the Fermi level the density of states, per eV and atom and averaged over about 0.1 eV, is highest (1.36) at the lower end of that range. Within 1.5 eV of the Fermi level it is lowest (0.23) at +0.85 eV.", "The rest of the states lies in shells that aren't named, such as most elements' outer s, or in no orbital, as between the atoms. At the Fermi level it is so large that the named shells are a poor description. Most metals' empty p shells aren't projected on, so their neighbours' counts and shares take in part of that weight."]}, "run_times": {"this_property": ["Our DFT code, r²SCAN single point with density of states (8 atoms, 450 k-points, 2,432-point k-mesh for the density of states): 19 s on 16 vCPUs (AMD EPYC)."]}}